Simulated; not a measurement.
{"formula": "SrV(BO3)2", "space_group": "P-1", "property": "band gap", "method": {"name": "HSE06, without phonons or spin–orbit coupling", "program": "dft", "known_error": "In our tests on seven magnetic oxides of Ti or V, HSE06's gap was 0.9 to 2.2 eV wider than the measured one."}, "notes": ["Whether the gap is direct is judged in the zone of the magnetic cell, which is twice as large as the crystal's primitive cell and folds its bands.", "Excitations within a partly filled d shell can absorb light far below this gap.", "The remaining notes are on the crystal's structure and ground state.", "r²SCAN+U can choose the wrong magnetic order, or give one to a crystal that really has none.", "A U can give moments to a compound with one d electron that really has none, as it does the metal SrVO₃, and VO₂, whose ions really pair."], "values": {"band_gap_eV": 2.93, "gap_type": "indirect", "least_direct_gap_eV": 3.07, "sizes_of_the_largest_moments_within_atomic_spheres_μB": {"V": 0.8}}, "structure": {"cell": {"a": 4.848, "b": 4.849, "c": 6.019, "alpha": 90, "beta": 112.95, "gamma": 118.79}, "sites": [["Sr", "1a", 0, 0, 0], ["V", "1g", 0, 0.5, 0.5], ["B", "2i", 0.4682, 0.2296, 0.6992], ["O", "2i", 0.218, 0.5242, 0.2837], ["O", "2i", 0.2242, 0.3028, 0.6992], ["O", "2i", 0.408, 0.9274, 0.7133]], "relaxed_in": "r²SCAN+U (U = 1 eV on V)", "starting_structure": "a calculated one from the Alexandria database"}, "ground_state": {"method": "r²SCAN+U", "program": "dft", "energy_above_hull_meV_per_atom": 47, "band_gap_eV": 1.27, "magnetic_order": "antiferromagnetic"}, "run_times": {"this_property": ["HSE06 single point with band energies (20 atoms, 45 k-points, bands at 11 k-points, spin-polarised): 65 s on 16 vCPUs (AMD EPYC)."]}}